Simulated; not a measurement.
{"formula": "Ca2NiH4", "space_group": "C2/c", "property": "electric field gradients and quadrupole couplings", "method": {"name": "r²SCAN", "program": "our DFT code", "known_error": "In our tests on 74 crystals, 83 quadrupole couplings of various elements lay typically 10% from the measured ones, and within 25% four times in five, though small ones can be far off."}, "notes": ["The gradients are for atoms at rest. Vzz is the tensor's principal value of largest size. A coupling is the size of eQVzz/h, for the isotope's tabulated quadrupole moment Q (Stone, IAEA, INDC(NDS)-0833, 2021). A site's number counts its element's sites in the structure's order.", "The gradient at Ni is less sure than the known error says. In our repeats of gradients over 0.3 × 10²¹ V/m² that passed our other checks, our DFT code's and VASP's sizes differed by over a quarter at 17 of 48 sites of Ni and 12 of 44 of Ir, against 4% of all others.", "Our tests had no ²H.", "The remaining notes are on the crystal's structure and ground state.", "The gap in r²SCAN is typically 20 to 30% too narrow, by our tests."], "values": {"sites": {"Ca1": {"Vzz_1e21_V_per_m2": -1.16, "asymmetry": 0.1, "Vzz_axis": "at 41° to the line to its nearest atom, an H", "isotope": "43Ca", "quadrupole_coupling_size_MHz": 1.15, "highest_NQR_line_MHz": 0.245}, "Ca2": {"Vzz_1e21_V_per_m2": 1.89, "asymmetry": 0.27, "Vzz_axis": "at 82° to the line to its nearest atom, an H", "isotope": "43Ca", "quadrupole_coupling_size_MHz": 1.87, "highest_NQR_line_MHz": 0.398}, "Ca3": {"Vzz_1e21_V_per_m2": -3.0, "asymmetry": 0.5, "Vzz_axis": "towards a neighbouring H", "isotope": "43Ca", "quadrupole_coupling_size_MHz": 2.95, "highest_NQR_line_MHz": 0.617}, "Ni": {"Vzz_1e21_V_per_m2": -0.96, "asymmetry": 0.75, "isotope": "61Ni", "quadrupole_coupling_size_MHz": 3.76, "highest_NQR_line_MHz": 2.05}, "H1": {"Vzz_1e21_V_per_m2": 0.72, "asymmetry": 0.03, "isotope": "2H", "quadrupole_coupling_size_MHz": 0.05, "highest_NQR_line_MHz": 0.038}, "H2": {"Vzz_1e21_V_per_m2": 0.62, "asymmetry": 0.2, "isotope": "2H", "quadrupole_coupling_size_MHz": 0.043, "highest_NQR_line_MHz": 0.035}, "H3": {"Vzz_1e21_V_per_m2": 0.65, "asymmetry": 0.1, "isotope": "2H", "quadrupole_coupling_size_MHz": 0.045, "highest_NQR_line_MHz": 0.035}, "H4": {"Vzz_1e21_V_per_m2": 0.96, "asymmetry": 0.18, "isotope": "2H", "quadrupole_coupling_size_MHz": 0.066, "highest_NQR_line_MHz": 0.053}}}, "structure": {"cell": {"a": 15.273, "b": 7.025, "c": 7.095, "beta": 111.12}, "sites": [["Ca", "4e", 0, -0.0023, 0.25], ["Ca", "4e", 0, 0.5079, 0.25], ["Ca", "8f", 0.2413, 0.0082, 0.9184], ["Ni", "8f", 0.1165, 0.2315, 0.0857], ["H", "8f", 0.008, 0.2668, 0.025], ["H", "8f", 0.1272, 0.0063, 0.0926], ["H", "8f", 0.1376, 0.2842, 0.8889], ["H", "8f", 0.1864, 0.3189, 0.2896]], "relaxed_in": "r²SCAN", "starting_structure": "a guess, made by putting other elements into another crystal's structure, and relaxing or resizing it with learned potentials"}, "ground_state": {"method": "r²SCAN", "program": "our DFT code", "energy_above_hull_meV_per_atom": 10, "magnetic_order": "none"}, "run_times": {"this_property": ["Our DFT code, r²SCAN single point with electric field gradients (28 atoms, 120 k-points): 13 s on 16 vCPUs (Intel Xeon)."]}}